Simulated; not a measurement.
{"formula": "Lu2Co12P7", "space_group": "P-6", "property": "Bader charges", "method": {"name": "r²SCAN, with Bader's analysis of the density", "program": "our DFT code", "known_error": "In our tests on over 100 crystals, our DFT code's and VASP's mean charges of an element differed by 0.01 e in the median, and by about 0.3 e at most, in perchlorates, where our DFT code's match a calculation with all the electrons."}, "notes": ["Sites are numbered by element in the order of the structure's list, and are given only where an element's atoms differ by 0.05 e or more.", "A Bader charge is not an oxidation state: in a salt it's usually smaller, and in an alloy it also counts how the atoms share the space.", "Our own script averages the atoms' charges, and gives any maximum of the density on a bond between two like atoms of a non-metal or metalloid to those atoms.", "Electrons between the atoms, as in an electride, count as an atom's unless the density has a maximum there.", "The remaining notes are on the crystal's structure and ground state.", "r²SCAN puts the magnetic metals Cr, Fe and Co too low in energy beside many of their compounds, so one that has been made can seem unstable, most of all where that element is among its competing phases.", "r²SCAN can give a metal moments that are too large, or that the real one lacks, and can choose the wrong order."], "values": {"mean_charges_e": {"Lu": 1.69, "Co": 0.11, "P": -0.68}, "charges_of_unlike_sites_e": {"Co1": 0.02, "Co2": 0.05, "Co3": -0.01, "Co4": 0.4, "P1": -0.45, "P2": -0.71, "P3": -0.72}, "mean_basin_volumes_Å3": {"Lu": 12.4, "Co": 10.2, "P": 13.6}}, "structure": {"cell": {"a": 8.889, "c": 3.55}, "sites": [["Lu", "1a", 0, 0, 0], ["Lu", "1d", "1/3", "2/3", 0.5], ["Co", "3j", 0.0999, 0.3935, 0], ["Co", "3j", 0.3935, 0.215, 0], ["Co", "3k", 0.0495, 0.7678, 0.5], ["Co", "3k", 0.5367, 0.1037, 0.5], ["P", "1e", "2/3", "1/3", 0], ["P", "3j", 0.0774, 0.6292, 0], ["P", "3k", 0.2608, 0.0417, 0.5]], "relaxed_in": "r²SCAN", "starting_structure": "a calculated one from the Materials Project"}, "ground_state": {"method": "r²SCAN", "program": "our DFT code", "energy_above_hull_meV_per_atom": 1, "magnetic_order": "ferromagnetic"}, "run_times": {"this_property": ["Our DFT code, r²SCAN single point with Bader charges (21 atoms, 504 k-points, spin-polarised): 3.4 min on 16 vCPUs (AMD EPYC)."]}}